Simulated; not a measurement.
{"defect": "interstitial O", "place": "5.0 Å into the amorphous Al₂O₃ from interface 1, bixbyite In₂O₃(001) under amorphous Al₂O₃", "stack": "amorphous Al₂O₃ on bixbyite In₂O₃(001)", "series": ["interstitial O in a stack of amorphous Al₂O₃ on bixbyite In₂O₃(001), by its depth at interface 2, bixbyite In₂O₃(001) over amorphous Al₂O₃"], "model": "The clean cell has 230 atoms and is 10.2 × 10.2 Å in the plane. It repeats 15 Å of bixbyite In₂O₃ and 12 Å of amorphous Al₂O₃, with no vacuum. The periodic stack has 15 Å of bixbyite In₂O₃(001), at its own lattice, and 12 Å of amorphous Al₂O₃, with two abrupt interfaces and no hydrogen. The glass was melted and quenched between the crystal's faces, with springs to keep the crystal whole, on the learned potential NEP89, and then annealed on the learned potential PET-MAD, while a restraint kept the layers from polarising along the normal. This one was chosen from 8 that r²SCAN relaxed, by their energies, gaps, built-in fields and odd coordinations. r²SCAN aged it by keeping whichever of 140 local disturbances lowered it, and relaxed its atoms and its period. It is one model of many possible local structures. The disorder of so small a cell leaves a built-in field of about 0.5 V/nm in the film, in HSE06, which shifts its levels with depth.", "method": "Plane-wave PAW DFT in our DFT code, with waves that fade out about a cutoff of 510 eV and end at 561, the one k-point (¼, ¼, ¼) and 0.01 eV of Gaussian smearing. The meta-GGA r²SCAN and the screened hybrid HSE06 each relaxed all the atoms, at a fixed lattice. The learned potential PET-MAD, which knows no charge, relaxed 78 starts near this site and proposed 32 forms. Rough neutral single points, and then the relaxed states' orbitals, suggested which charges could be stable with the Fermi level between about -0.2 and 4.2 eV on HSE06's scale below. No charge past ±4 was tried, nor past ±2 in a cell that differs from the clean one only by an O atom or an added H. r²SCAN relaxed the likeliest forms, and some that were built by rule, with the charge +2, +1, 0, −1 or −2. In each charge that it held, it also relaxed any new form among the lowest two that another learned potential found from those forms and 32 or more distortions. That search had two rounds, whose starts and forms are counted together, repeats included. The second had more and other distortions, and handed up to twice as many forms to r²SCAN. In the end, in the model of the images, one Gaussian and its dipole were replaced, unless that gave a lower energy, by three Gaussian charges of either sign, at the defect's centre and 4 Å above and below it, which add up to its own and are fitted to the far atoms' potential. The forms were then ranked again. HSE06 relaxed the lowest of them and further starts, with the charge 0, −1 or −2. Each charge's lowest state was then solved again, in every functional, with a free spin and a search for lower electronic states. A charge counts only if it stays at the defect. Its periodic images are removed by this study's own solution of Komsa and Pasquarello's model, with a Gaussian charge and a fitted dipole between layers of calculated permittivity, lined up at the far atoms. As a check, HSE06 relaxed each state again in a cell of twice the area, without that search. A layer's band edges are calculated apart, in the same functional on a k-mesh, and lined up by the potential at its inner atoms. They are the bulk material's, and lack a thin layer's confinement, though a monolayer's are those of the lone sheet. A crystal's have r²SCAN's shift from spin–orbit coupling, which nothing else has, and a glass's lie in the tails of its bands. No energy has vibrations or temperature.", "known_errors": "Against 10 measured levels of dangling bonds at Si and SiC under SiO₂, HSE06 was 0.58 eV off on average (28% of the gap). That failed our check, as it did no better between like cases than predicting no change. On Si its +1/0 levels were on average 0.31 eV too low (28%), and its 0/−1 levels 0.13 eV too high (12%). On SiC those of a C adatom over a second-layer C, which may not be the measured centre, were 2.01 eV too high (62%). Against 46 measured levels of main-group defects in bulk crystals, placed in the middle of such stacks' channels, HSE06 gave a value for 43, and was 0.13 eV off on average (7% of the gap). That missed our marks, but beat predicting no change between like cases. Against 24 measured levels of transition metals placed likewise, HSE06 was 0.18 eV off on average (13% of the gap). That passed our check. Against 9 measured levels in insulators, which are less surely assigned, HSE06 gave a value for 7, and was 0.54 eV off on average (8% of the insulator's calculated gap), mostly too low. That missed our marks, but beat predicting no change between like cases. Against 36 measured valence offsets at insulators, HSE06 was 0.73 eV off on average (36% of their size), mostly too low. That missed our marks, but beat predicting no change between like cases. HSE06's isotropic hyperfine couplings were a median of 22% from 9 measured ones. That missed our marks, but beat predicting no change between like cases. A 4×4 k-mesh moved r²SCAN's formation energies of seven defects by up to 0.03 eV (about 1%) in a stack on Si that is 12 Å wide, and a Si vacancy's by 0.18 eV (about 5%) in one of 11 Å. The search for forms had one round unless the method says two, and it can miss a lower one, above all in a glass. After one round, a harder search put some charge over 0.1 eV lower in r²SCAN in 18 of 70 random defects, by 0.55 eV on average (19% of those formation energies) and up to 1.3. After two, a third round did so in 8 of 50 others, by 0.47 eV on average (23% of those formation energies) and up to 1.0. A state with fewer than two unpaired electrons had our DFT code's light search for lower electronic states, and its standard one lowered none of 180 such states. In 139 defects, VASP's r²SCAN levels on the same structures differed by 0.02 eV on average (0.8% of the first layer's HSE06 gap).", "notes": ["The defect may have further levels in its own layer's wider gap, since a charge whose orbital lies in the bands of bixbyite In₂O₃ can't be kept on it here.", "In charge −1 it lies 4.5 Å into the amorphous Al₂O₃ from interface 2, bixbyite In₂O₃(001) over amorphous Al₂O₃.", "In charge −2 it lies 4.4 Å into the amorphous Al₂O₃ from interface 2, bixbyite In₂O₃(001) over amorphous Al₂O₃.", "At a level outside the gap of bixbyite In₂O₃, one of the two charges would in time give its carrier to those bands. It stays at the defect here, since this thin cell's gap is wider or its own atoms hold it.", "In the cell of twice the area, the stack rearranged far from the defect in charge −2, so that gives no check."], "conventions": "Edges, levels and orbitals count from each functional's own valence edge of bixbyite In₂O₃, where that layer comes nearest to the defect. A formation energy has the Fermi level there, and exchanges atoms with O₂ molecules. Atoms keep their numbers in the clean stack. The near atoms' places count from the defect's centre, with z across the layers. Each is at its periodic image nearest that, so a bond may cross the cell's edge. An IAO charge is an atom's charge in our DFT code's intrinsic atomic orbitals. A distortion includes any shift of whole layers against each other, which so small a cell can exaggerate.", "band_edges_eV": {"HSE06": {"bixbyite In₂O₃": {"valence": 0.0, "conduction": 2.6}, "amorphous Al₂O₃": {"valence": 0.04, "conduction": 5.47}}, "HISS": {"bixbyite In₂O₃": {"valence": 0.0, "conduction": 3.55}, "amorphous Al₂O₃": {"valence": -0.04, "conduction": 6.47}}, "TASK": {"bixbyite In₂O₃": {"valence": 0.0, "conduction": 2.67}, "amorphous Al₂O₃": {"valence": 0.1, "conduction": 6.21}}, "r²SCAN": {"bixbyite In₂O₃": {"valence": 0.0, "conduction": 1.67}, "amorphous Al₂O₃": {"valence": 0.15, "conduction": 4.52}}, "G₀W₀ from HSE06, in the bulk crystal, on HSE06's scale, with no like correction to the defect's levels": {"known_error": "G₀W₀'s edges aren't shown to be better than the hybrids'. It has no vertex terms or vibrations, its gap of Si is 1.41 eV, or 26% over the 1.12 measured at room temperature, and a start from r²SCAN made seven crystals' gaps 6 to 15% narrower.", "bixbyite In₂O₃": {"valence": -0.86, "conduction": 2.54}}}, "lowest held charges as the Fermi level rises through the gap of bixbyite In₂O₃": {"HSE06": ["0", "−2"], "HISS": ["0", "−2"], "TASK": ["0", "−1", "−2"], "r²SCAN": ["0", "−1", "−2"]}, "charge_transition_levels": [{"charges": "0/−1", "eV": {"HSE06": 2.61, "HISS": 3.17, "TASK": 1.39, "r²SCAN": 1.57}, "against bixbyite In₂O₃": {"over the conduction edge": ["HSE06"], "in the gap": ["HISS", "TASK", "r²SCAN"]}, "in_HSE06": {"both_charges_can_be_the_lowest": false, "mass_weighted_distortion_angstrom_root_u": 10.8, "note": "The two charges differ in their bonds, so the distortion and any relaxation energy include that rebonding, which may have a barrier.", "from the edges of bixbyite In₂O₃, eV": {"over_valence": 2.61, "under_conduction": -0.01}, "from the edges of amorphous Al₂O₃, eV": {"over_valence": 2.58, "under_conduction": 2.86}, "eV in a cell of twice the area": 2.55}}, {"charges": "0/−2", "eV": {"HSE06": 2.35, "HISS": 2.85, "TASK": 1.54, "r²SCAN": 1.58}, "against bixbyite In₂O₃": {"in the gap": ["HSE06", "HISS", "TASK", "r²SCAN"]}, "in_HSE06": {"both_charges_can_be_the_lowest": true, "note": "The two charges differ in their bonds, so the distortion and any relaxation energy include that rebonding, which may have a barrier.", "from the edges of bixbyite In₂O₃, eV": {"over_valence": 2.35, "under_conduction": 0.25}, "from the edges of amorphous Al₂O₃, eV": {"over_valence": 2.32, "under_conduction": 3.12}}}, {"charges": "−1/−2", "eV": {"HSE06": 2.09, "HISS": 2.53, "TASK": 1.7, "r²SCAN": 1.58}, "against bixbyite In₂O₃": {"in the gap": ["HSE06", "HISS", "TASK", "r²SCAN"]}, "in_HSE06": {"both_charges_can_be_the_lowest": false, "note": "The two charges differ in their bonds, so the distortion and any relaxation energy include that rebonding, which may have a barrier.", "from the edges of bixbyite In₂O₃, eV": {"over_valence": 2.09, "under_conduction": 0.51}, "from the edges of amorphous Al₂O₃, eV": {"over_valence": 2.06, "under_conduction": 3.38}}}], "U = E(q+1) + E(q−1) − 2E(q), in eV, by q": {"−1": {"HSE06": -0.52, "HISS": -0.63, "TASK": 0.3, "r²SCAN": 0.0}}, "charge_states": [{"charge": "0", "formation_energy_eV": {"HSE06": 1.09, "HISS": 1.0, "r²SCAN": 0.94}, "in_HSE06": {"net_spin_moment_mu_B": 0, "atoms": [{"atom": "O231", "bonds_angstrom": {"O184": 1.436, "Al136": 1.854, "Al129": 2.047}, "bond_angles_degrees": [88.7, 118.1, 119.6], "iao_charge": -0.44}, {"atom": "Al128", "bonds_angstrom": {"O221": 1.743, "O213": 1.791, "O196": 1.803, "O228": 1.806}, "bond_angles_degrees": [92.6, 96.8, 100.0, 107.4, 126.1, 137.3], "iao_charge": 1.36, "iao_charge_in_the_clean_stack": 1.32}, {"atom": "O204", "bonds_angstrom": {"Al150": 1.787, "Al157": 1.89, "Al139": 2.011}, "bond_angles_degrees": [92.0, 96.8, 163.8], "iao_charge": -0.9, "iao_charge_in_the_clean_stack": -0.88}, {"atom": "Al133", "bonds_angstrom": {"O217": 1.846, "O180": 1.879, "O221": 1.94, "O210": 1.949, "O165": 1.999, "O230": 2.134}, "iao_charge": 1.32, "iao_charge_in_the_clean_stack": 1.32}, {"atom": "O196", "bonds_angstrom": {"Al158": 1.741, "Al128": 1.803, "Al150": 2.086}, "bond_angles_degrees": [99.5, 121.0, 139.5], "iao_charge": -0.89, "iao_charge_in_the_clean_stack": -0.88}, {"atom": "Al136", "bonds_angstrom": {"O197": 1.792, "O181": 1.801, "O120": 1.807, "O231": 1.854, "O178": 2.03}, "iao_charge": 1.35, "iao_charge_in_the_clean_stack": 1.37}, {"atom": "O184", "bonds_angstrom": {"O231": 1.436, "Al164": 1.914, "Al125": 1.923}, "bond_angles_degrees": [108.3, 115.2, 136.6], "iao_charge": -0.45, "iao_charge_in_the_clean_stack": -0.89}], "new_bonds_angstrom": {"Al129–O231": 2.05, "Al133–O230": 2.13, "Al136–O178": 2.03, "Al136–O231": 1.85, "Al139–O204": 2.01, "O184–O231": 1.44}, "broken_bonds_angstrom": {"Al128–O204": 2.78, "Al133–O196": 2.89, "Al136–O184": 2.83}, "largest_move_of_a_host_atom_angstrom": {"within 5 Å": 0.7, "beyond": 0.55}, "included_correction_for_periodic_images_eV": -0.02, "near_atoms_angstrom": {"O231": [0.0, 0.0, 0.0], "O184": [-1.28, -0.54, -0.35], "Al136": [0.54, 1.57, -0.83], "Al129": [1.7, -0.9, -0.69], "O197": [2.13, 0.82, -0.45], "O199": [0.69, -1.25, -2.11], "Al164": [-1.04, -1.76, -1.8], "O181": [-0.44, 2.72, 0.14], "O200": [-1.77, 0.98, 1.97], "Al125": [-2.76, 0.15, 0.66], "O221": [1.43, -2.48, 0.07], "O120": [-0.03, 1.51, -2.55], "O209": [0.72, 1.37, 2.89], "Al145": [-0.75, 0.48, 3.34], "O166": [3.0, -0.24, 1.74], "Al163": [-1.57, 2.72, 1.56], "O225": [-2.18, -2.88, -0.7], "Al128": [0.8, -3.38, 1.43], "O217": [3.36, -1.51, -1.12], "O178": [1.59, 3.2, -1.43], "O228": [1.61, -2.41, 2.72], "O213": [-0.92, -3.54, 1.88], "Al158": [0.28, 4.17, -0.57], "Al157": [1.16, 3.23, 2.87], "Al133": [3.0, -3.28, -0.73], "O180": [2.28, -3.55, -2.44], "O165": [3.61, -3.39, 1.17], "O196": [1.06, -4.96, 0.6], "Al150": [2.88, 4.65, 1.46], "O230": [-5.02, -3.21, -0.81], "O210": [3.43, 5.02, -0.33], "O204": [2.06, 4.88, 3.02], "Al139": [1.66, -4.97, 4.97]}}, "change of HSE06's formation energy in a cell of twice the area, eV": -0.03, "higher_forms_without_the_electronic_search": {"r²SCAN": [{"eV_higher": 0.04, "net_spin_moment_mu_B": 0, "new_bonds_angstrom": {"Al129–O231": 1.84, "Al133–O230": 2.23, "Al136–O231": 1.82, "Al139–O204": 2.04, "O197–O231": 1.51}, "broken_bonds_angstrom": {"Al128–O204": 2.75, "Al133–O196": 2.89, "Al136–O197": 2.74}}, {"eV_higher": 0.52, "net_spin_moment_mu_B": 0, "new_bonds_angstrom": {"Al124–O228": 1.85, "Al124–O231": 1.83, "Al145–O231": 2.0, "O209–O231": 1.48}, "broken_bonds_angstrom": {"Al124–O209": 2.62, "Al128–O228": 2.86, "Al133–O165": 2.64, "Al148–O210": 2.36, "Al150–O196": 3.0}}, {"eV_higher": 0.62, "net_spin_moment_mu_B": 0, "new_bonds_angstrom": {"Al124–O228": 2.18, "Al124–O231": 1.81, "Al145–O231": 1.96, "O209–O231": 1.49}, "broken_bonds_angstrom": {"Al124–O209": 2.46}}, {"eV_higher": 0.67, "net_spin_moment_mu_B": 0, "new_bonds_angstrom": {"Al124–O222": 2.08, "Al146–O231": 1.9, "Al150–O231": 1.95, "O222–O231": 1.51}, "broken_bonds_angstrom": {"Al146–O222": 2.45, "Al150–O222": 2.51}}, {"eV_higher": 0.84, "net_spin_moment_mu_B": 0, "new_bonds_angstrom": {"Al136–O231": 1.84, "Al153–O181": 2.05, "Al158–O231": 1.82, "O181–O231": 1.5}, "broken_bonds_angstrom": {"Al136–O181": 2.55, "Al158–O181": 2.67}}, {"eV_higher": 1.25, "net_spin_moment_mu_B": 0, "new_bonds_angstrom": {"Al157–O231": 1.85, "Al158–O231": 2.02, "O222–O231": 1.48}, "broken_bonds_angstrom": {"Al157–O222": 2.33}}]}}, {"charge": "−1", "formation_energy_eV": {"HSE06": 3.7, "HISS": 4.17, "r²SCAN": 2.51}, "in_HSE06": {"net_spin_moment_mu_B": 1, "atoms": [{"atom": "O231", "bonds_angstrom": {"Al145": 1.881, "Al124": 1.914}, "bond_angles_degrees": [89.2], "iao_charge": -0.5}, {"atom": "Al128", "bonds_angstrom": {"O221": 1.75, "O213": 1.788, "O228": 1.807, "O196": 1.807}, "bond_angles_degrees": [93.2, 96.6, 102.1, 105.7, 127.3, 135.6], "iao_charge": 1.36, "iao_charge_in_the_clean_stack": 1.32}, {"atom": "O204", "bonds_angstrom": {"Al150": 1.788, "Al157": 1.849, "Al139": 2.105}, "bond_angles_degrees": [92.7, 94.5, 166.6], "iao_charge": -0.9, "iao_charge_in_the_clean_stack": -0.88}, {"atom": "Al133", "bonds_angstrom": {"O217": 1.876, "O180": 1.877, "O210": 1.911, "O221": 1.918, "O165": 1.967, "O230": 2.243}, "iao_charge": 1.32, "iao_charge_in_the_clean_stack": 1.32}, {"atom": "O196", "bonds_angstrom": {"Al158": 1.765, "Al128": 1.807, "Al150": 2.088}, "bond_angles_degrees": [99.0, 117.6, 143.4], "iao_charge": -0.89, "iao_charge_in_the_clean_stack": -0.88}], "new_bonds_angstrom": {"In3–O212": 2.49, "Al124–O231": 1.91, "Al133–O230": 2.24, "Al139–O204": 2.11, "Al145–O231": 1.88}, "broken_bonds_angstrom": {"Al128–O204": 2.78, "Al133–O196": 2.88}, "largest_move_of_a_host_atom_angstrom": {"within 5 Å": 0.47, "beyond": 0.6}, "hirshfeld_spins": {"O231": 0.79}, "hyperfine_couplings_MHz": [{"atom": "O231", "isotope": "O-17", "isotropic": -47.1, "principal_values": [-310.0, 84.1, 84.7]}, {"atom": "O209", "isotope": "O-17", "isotropic": -20.3, "principal_values": [-48.4, -6.2, -6.1]}, {"atom": "O228", "isotope": "O-17", "isotropic": -16.4, "principal_values": [-39.2, -5.0, -4.9]}, {"atom": "Al145", "isotope": "Al-27", "isotropic": -22.0, "principal_values": [-23.5, -23.2, -19.4]}], "localised_orbitals": [{"eV": 3.82, "spin": "down", "filling": 0.0, "share_on_the_near_atoms": 0.96, "largest_shares": {"O231": 0.74}}], "included_correction_for_periodic_images_eV": 0.1, "near_atoms_angstrom": {"O184": [-1.21, -0.17, -0.48], "Al136": [0.0, 1.14, -0.75], "O197": [1.71, 0.73, -0.31], "O231": [0.52, -0.41, 1.98], "Al129": [1.84, -0.97, -0.71], "O199": [0.7, -1.2, -2.04], "Al164": [-1.07, -1.57, -1.72], "O181": [-0.45, 2.6, 0.19], "Al125": [-2.69, 0.18, 0.6], "O200": [-1.79, 1.01, 1.98], "O221": [1.48, -2.51, 0.05], "O120": [-0.12, 1.53, -2.51], "Al145": [-0.68, 0.34, 3.23], "O225": [-2.09, -2.75, -0.63], "O209": [0.68, 1.58, 3.09], "O166": [3.11, -0.25, 1.67], "Al163": [-1.51, 2.73, 1.68], "Al124": [1.98, 0.34, 2.97], "Al128": [0.83, -3.42, 1.4], "O217": [3.44, -1.54, -1.15], "O228": [1.66, -2.49, 2.7], "Al158": [0.36, 4.01, -0.56], "O213": [-0.89, -3.54, 1.9], "Al133": [3.02, -3.32, -0.74], "Al157": [1.2, 3.31, 2.95], "O180": [2.27, -3.53, -2.45], "O165": [3.67, -3.36, 1.12], "O196": [1.08, -5.01, 0.57], "Al150": [2.91, 4.63, 1.44], "O230": [-4.9, -3.2, -0.82], "O210": [3.47, 5.02, -0.35], "O204": [2.13, 4.9, 3.03], "Al139": [1.67, -4.9, 5.05]}}, "change of HSE06's formation energy in a cell of twice the area, eV": -0.1, "higher_forms_without_the_electronic_search": {"HSE06": [{"eV_higher": 0.11, "net_spin_moment_mu_B": 1, "new_bonds_angstrom": {"Al129–O231": 1.79, "Al136–O231": 1.74, "Al139–O204": 2.04}, "broken_bonds_angstrom": {"Al128–O204": 2.73, "Al133–O196": 2.69, "Al136–O197": 2.99}}], "r²SCAN": [{"eV_higher": 0.15, "net_spin_moment_mu_B": 1, "new_bonds_angstrom": {"Al129–O231": 1.8, "Al136–O231": 1.75, "Al139–O204": 2.02}, "broken_bonds_angstrom": {"Al128–O204": 2.8, "Al133–O196": 2.73, "Al136–O197": 2.98}}, {"eV_higher": 0.24, "net_spin_moment_mu_B": 1, "new_bonds_angstrom": {"Al129–O231": 1.85, "Al133–O230": 2.12, "Al136–O231": 1.83, "Al139–O204": 2.0}, "broken_bonds_angstrom": {"Al128–O204": 2.76, "Al133–O196": 3.04}}]}}, {"charge": "−2", "formation_energy_eV": {"HSE06": 5.79, "HISS": 6.7, "r²SCAN": 4.09}, "in_HSE06": {"net_spin_moment_mu_B": 0, "atoms": [{"atom": "O231", "bonds_angstrom": {"Al136": 1.747, "Al124": 1.768, "Al145": 1.85}, "bond_angles_degrees": [101.7, 115.4, 142.0], "iao_charge": -0.91}, {"atom": "O114", "bonds_angstrom": {"Al143": 1.857, "In48": 2.052, "In43": 2.072}, "bond_angles_degrees": [106.3, 113.6, 138.6], "iao_charge": -0.85, "iao_charge_in_the_clean_stack": -0.83}, {"atom": "Al147", "bonds_angstrom": {"O120": 1.704, "O193": 1.755, "O119": 1.831, "O178": 1.833}, "bond_angles_degrees": [86.5, 104.0, 112.2, 113.6, 115.2, 120.3], "iao_charge": 1.31, "iao_charge_in_the_clean_stack": 1.31}, {"atom": "O120", "bonds_angstrom": {"Al147": 1.704, "Al143": 1.723}, "bond_angles_degrees": [112.5], "iao_charge": -0.96, "iao_charge_in_the_clean_stack": -0.9}, {"atom": "Al136", "bonds_angstrom": {"O231": 1.747, "O181": 1.788, "O184": 1.796, "O197": 1.819}, "bond_angles_degrees": [92.6, 109.6, 111.3, 113.0, 113.8, 115.6], "iao_charge": 1.35, "iao_charge_in_the_clean_stack": 1.37}, {"atom": "Al124", "bonds_angstrom": {"O231": 1.768, "O111": 1.819, "O228": 1.831, "O166": 1.846, "O214": 1.859}, "iao_charge": 1.3, "iao_charge_in_the_clean_stack": 1.32}, {"atom": "O209", "bonds_angstrom": {"Al157": 1.882, "Al163": 1.885, "Al145": 1.895, "Al142": 1.916}, "bond_angles_degrees": [91.7, 95.5, 99.7, 100.5, 125.1, 149.1], "iao_charge": -0.87, "iao_charge_in_the_clean_stack": -0.89}, {"atom": "Al128", "bonds_angstrom": {"O196": 1.752, "O213": 1.768, "O221": 1.808, "O204": 1.84}, "bond_angles_degrees": [88.8, 101.4, 108.6, 111.5, 117.4, 125.0], "iao_charge": 1.34, "iao_charge_in_the_clean_stack": 1.32}], "new_bonds_angstrom": {"O111–Al145": 2.14, "Al124–O228": 1.83, "Al124–O231": 1.77, "Al136–O231": 1.75, "Al137–O220": 2.23, "Al142–O209": 1.92, "Al145–O231": 1.85, "Al163–O209": 1.88}, "broken_bonds_angstrom": {"O114–Al147": 2.66, "O120–Al136": 3.32, "Al124–O209": 3.32, "Al128–O228": 3.0, "Al133–O165": 2.73, "Al148–O210": 2.41, "Al150–O196": 3.04, "Al164–O171": 2.73}, "largest_move_of_a_host_atom_angstrom": {"within 5 Å": 1.38, "beyond": 0.55}, "included_correction_for_periodic_images_eV": 0.58, "near_atoms_angstrom": {"Al136": [0.23, 0.88, 0.53], "O184": [-1.08, -0.12, -0.18], "O197": [1.86, 0.58, -0.22], "Al164": [-1.03, -1.24, -1.55], "O231": [0.78, 0.38, 2.11], "Al129": [1.99, -1.12, -0.72], "O199": [0.69, -1.49, -1.91], "O181": [-0.24, 2.6, 0.51], "Al125": [-2.68, 0.26, 0.71], "O200": [-1.71, 1.04, 2.09], "O221": [1.68, -2.54, 0.39], "O120": [-0.15, 1.42, -2.72], "O225": [-1.86, -2.63, -0.65], "Al145": [-0.47, 0.55, 3.47], "Al163": [-1.26, 2.83, 2.06], "Al124": [2.24, -0.02, 3.02], "O166": [3.41, -0.3, 1.62], "O213": [-0.75, -3.19, 1.95], "O178": [1.73, 3.08, -1.52], "Al147": [1.23, 2.34, -3.11], "Al128": [0.74, -3.83, 1.24], "O228": [2.03, -1.84, 3.08], "O209": [-0.02, 2.38, 3.41], "Al143": [-0.75, 0.53, -4.07], "O111": [1.31, 0.09, 4.58], "Al157": [1.17, 3.74, 2.84], "O193": [2.53, 1.44, -3.87], "O196": [0.83, -4.81, -0.21], "O214": [3.38, 1.09, 3.97], "O119": [0.84, 4.04, -3.66], "O114": [0.16, 1.45, -5.39], "O204": [1.88, -4.74, 2.36], "Al142": [-0.19, 2.83, 5.26], "In48": [1.84, 0.34, -5.82], "In43": [-0.93, 3.01, -6.22]}}, "higher_forms_without_the_electronic_search": {"HSE06": [{"eV_higher": 0.09, "net_spin_moment_mu_B": 0, "new_bonds_angstrom": {"In3–O212": 2.5, "Al124–O231": 1.81, "Al136–O231": 1.75, "Al142–O209": 2.02, "Al145–O231": 1.85}, "broken_bonds_angstrom": {"O114–Al147": 2.59, "O120–Al136": 3.2, "Al133–O196": 2.6, "Al150–O165": 2.45, "Al164–O171": 2.54}}], "r²SCAN": [{"eV_higher": 0.04, "net_spin_moment_mu_B": 0, "new_bonds_angstrom": {"In3–O212": 2.46, "Al124–O231": 1.82, "Al136–O231": 1.76, "Al142–O209": 2.02, "Al145–O231": 1.85}, "broken_bonds_angstrom": {"O120–Al136": 3.09, "Al133–O196": 2.63, "Al150–O165": 2.46, "Al164–O171": 2.47}}, {"eV_higher": 0.5, "net_spin_moment_mu_B": 0, "new_bonds_angstrom": {"In3–O212": 2.35, "Al124–O231": 1.77, "Al133–O230": 2.23, "Al142–O209": 2.07, "Al145–O231": 1.78, "Al153–O215": 2.29}, "broken_bonds_angstrom": {"Al128–O204": 2.87, "Al133–O196": 2.94, "Al150–O165": 2.46}}, {"eV_higher": 1.24, "net_spin_moment_mu_B": 0, "new_bonds_angstrom": {"In3–O212": 2.47, "Al129–O231": 1.78, "Al136–O231": 1.7, "Al139–O204": 1.97}, "broken_bonds_angstrom": {"Al128–O204": 2.89, "Al133–O165": 2.53, "Al133–O196": 2.78, "Al136–O197": 3.26}}]}}], "to_add_to_HSE06's_formation_energies_eV": {"with O from amorphous Al₂O₃ that is in equilibrium with the element Al": 5.0}, "charges_tried_and_not_held": {"r²SCAN": {"+2": "an electron lay in the stack's own empty states and a hole lay in the stack's own filled states, wholly or in part", "+1": "the charge or a change of bonds went elsewhere in the stack"}}, "agreement_of_the_functionals": {"formation_energies_of_one_sign": "3 of 3"}, "run_times": ["r²SCAN relaxation in our DFT code (230 atoms): 73 s on 16 vCPUs (AMD EPYC).", "search of the defect's forms with the learned potential PET-MAD, 2 runs (231 atoms): 336 to 566 s each on 16 vCPUs (AMD EPYC).", "r²SCAN single point with a search for lower states in our DFT code (230 atoms): 100 s on 16 vCPUs (AMD EPYC).", "r²SCAN rough single points on the proposed forms in our DFT code, 5 runs (231 atoms): 116 to 134 s each on 16 vCPUs (AMD EPYC 9755, Intel Xeon 6975P-C).", "r²SCAN relaxation in our DFT code, 29 runs (230 to 231 atoms): 10 to 29 s each on one H100.", "relaxations with a learned potential, and not DFT, 5 runs (231 atoms): 10 to 21 s each on one shared H100.", "r²SCAN single point with a search for lower states in our DFT code, 3 runs (231 atoms): 11 to 12 s each on one H100.", "HSE06 relaxation in our DFT code (230 atoms): 186 s on 16 vCPUs (AMD EPYC).", "HSE06 single point with a search for lower states in our DFT code (230 atoms): 371 s on 32 vCPUs (AMD EPYC).", "HSE06 relaxation in our DFT code, 9 runs (231 to 461 atoms): 15 to 80 s each on one H100.", "HSE06 single point with a search for lower states in our DFT code, 3 runs (231 atoms): 29 to 35 s each on one H100.", "HISS single point with a search for lower states in our DFT code, 3 runs (231 atoms): 43 to 48 s each on one H100.", "HISS single point with a search for lower states in our DFT code (230 atoms): 462 s on 32 vCPUs (AMD EPYC).", "TASK single point with a search for lower states in our DFT code, 3 runs (231 atoms): 10 to 12 s each on one H100.", "TASK single point with a search for lower states in our DFT code (230 atoms): 94 s on 16 vCPUs (AMD EPYC).", "HSE06 relaxation in our DFT code (460 atoms): 26 s on one H200."]}